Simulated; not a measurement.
{"material": "amorphous SiO₂/largely crystalline HfO₂ with an oxide layer of 50% Ca and 50% Ga", "family": "dipole layers between amorphous silica and largely crystalline hafnia", "design": {"dopant": "Ca", "codopant": "Ga", "share": 50}, "added_cations_1e14_per_cm2": {"Ca": 3.63, "Ga": 3.63}, "method": "Learned potentials made this structure. NEP89 quenched the two films, and PET-MAD relaxed them, and then, with every mass set to 25 u, melted the middle of the stack at 5000 K, held it at 3200 K for 4.5 ps, cooled it to 1400 K in 9 ps and then to 100 K, and relaxed it. r²SCAN at 500 eV (PAW, Γ point, dipole correction) then relaxed it for up to 12 steps, towards 0.12 eV/Å. Atoms tagged 0 stayed where the potentials put them, and those tagged 2 moved as one body. The undoped stacks' and crystalline oxides' values were calculated beforehand in the DFT code, with the same PAW files. A threshold shift is the vacuum step of a blank, which is the same stack with a layer of HfO₂, less this stack's.", "check_against_measurements": "This method missed its check: for six elements, differences between mean shifts were 0.32 V off, where 0.25 was allowed and predicting no change gives 0.44. That supports a large change's direction, and not its size. The other quantities are unchecked. No measured shift was compared for Ca. No measured shift was compared for Ga.", "limits": "There is no silicon channel, gate metal or fixed charge, and the layer was put at the interface by hand. The potentials have no explicit long-range electrostatics. PET-MAD's energies favour large dipoles more than r²SCAN's do, so it probably exaggerates differences between layers. The slab's free faces can set its gap. The melt's height is fixed by an assumed volume for each oxide, which the added thickness mostly repeats.", "note": "This is one small glass. Its step scatters from glass to glass by 0.6 to 1.2 V, depending on the layer, so only the mean of many is a prediction. A state's shares are as the DFT code divides it among the atoms, and another division would give other shares.", "zero_of_the_shifts": "The blank only adds HfO₂ to HfO₂, which should shift nothing, yet its vacuum step lies 0.26 ± 0.05 V from that of the stack with no layer, for an unknown cause. So the zero of these shifts is unsure by about that much, and those from the blank were mostly more negative than the measured ones.", "threshold_shift_of_all_cells_V": {"mean": -0.454, "standard_error": 0.081, "cells": 127, "mean_from_the_stack_with_no_layer": -0.193}, "r2SCAN": {"vacuum_step_hafnia_less_silica_eV": -0.112, "slab_gap_eV": 4.097, "highest_filled_state_shares": {"Si": 0.0, "O": 0.95, "Hf": 0.04, "Ga": 0.0, "Ca": 0.0}, "lowest_empty_state_shares": {"Si": 0.15, "O": 0.66, "Hf": 0.03, "Ga": 0.07, "Ca": 0.09}, "threshold_shift_V": -1.581, "largest_force_left_eV_per_angstrom": 0.087, "dopants": {"Ca": {"effective_coordination_number": 4.32, "oxygen_bond_angstrom": 2.32, "share_of_its_oxygens_on_Si": 0.78, "share_of_its_oxygens_on_Hf": 0.39}, "Ga": {"effective_coordination_number": 4.44, "oxygen_bond_angstrom": 1.898, "share_of_its_oxygens_on_Si": 0.24, "share_of_its_oxygens_on_Hf": 0.82}}, "Si_O_Si_bridges": 41, "oxygens_on_one_Si": 14, "O_O_bonds": 0}, "structure_from_the_learned_potentials": {"cell_angstrom": [10.5, 10.5, 29.0], "elements": "Si O O O O O Si O O O O O Si Si O Si O O O Si O O O Si O Si Si Si O O Si Si O Si Si Si O O O Si Si O Si O O Si O O O O O Si O Si O O O O Si O Si O Si O O O O O O O O O O O O O O O Hf Hf O O O O O Hf Hf Hf Hf O O O O O O O Hf O Hf Hf O Hf O Hf Hf O O O O O Hf O O O O O O Hf O O O Hf O O Hf Hf O Hf O O Hf O Hf Hf O Hf O O O O O O Hf Hf O O O O Ga Ca Ca O Ca O Ga Ga Ca Ga O O O O", "tags": "110111110011111110000100100001110110001000001000001010101010001011100111111222121221212111212211212222212221112112122112121111122212212211122211111111111111111111", "positions_angstrom": [[0.158, 1.56, 11.794], [3.428, 8.451, 15.734], [5.498, 1.942, 7.946], [4.727, 6.037, 12.839], [6.783, 0.219, 13.724], [3.419, 8.259, 10.07], [2.619, 7.032, 9.537], [1.409, 4.711, 13.982], [8.62, 5.064, 6.847], [3.021, 6.167, 8.153], [9.579, 10.473, 17.654], [1.134, 2.836, 12.243], [6.777, 8.919, 11.052], [5.31, 0.141, 13.028], [3.093, 2.643, 13.925], [6.072, 5.257, 13.476], [5.421, 5.702, 10.365], [2.45, 4.68, 5.944], [6.457, 4.384, 8.176], [3.416, 8.642, 6.408], [3.221, 0.674, 7.586], [7.969, 5.79, 9.567], [1.993, 8.897, 7.204], [6.089, 3.212, 7.124], [9.674, 5.159, 15.327], [8.752, 9.887, 7.469], [2.376, 6.126, 6.638], [6.188, 8.374, 7.959], [5.011, 3.895, 6.121], [3.497, 1.619, 9.986], [1.858, 8.138, 15.997], [4.394, 2.932, 13.001], [9.232, 0.253, 6.169], [6.981, 5.949, 10.864], [0.716, 5.494, 15.278], [0.744, 7.982, 7.73], [3.233, 3.182, 7.939], [9.786, 8.64, 7.641], [1.049, 7.458, 9.25], [7.53, 5.58, 7.963], [8.826, 3.444, 6.748], [0.48, 1.343, 7.787], [0.002, 1.269, 6.227], [3.533, 9.895, 5.377], [2.772, 5.798, 10.684], [3.462, 3.5, 6.34], [7.404, 2.807, 6.277], [4.726, 8.61, 7.341], [8.807, 0.345, 8.788], [3.287, 2.171, 5.433], [5.568, 3.711, 13.782], [3.953, 1.818, 8.488], [0.019, 2.069, 10.208], [2.821, 0.724, 5.98], [1.106, 7.078, 15.063], [9.991, 2.781, 5.82], [4.999, 1.594, 12.36], [9.069, 2.975, 8.29], [4.208, 5.465, 11.413], [6.768, 6.92, 7.541], [9.789, 1.638, 8.847], [0.836, 6.633, 6.8], [1.526, 3.118, 13.84], [7.237, 9.408, 7.295], [5.464, 9.596, 11.776], [9.208, 1.734, 12.502], [3.92, 3.865, 11.712], [3.229, 7.18, 5.727], [1.272, 0.677, 5.466], [7.144, 4.998, 12.2], [8.089, 9.765, 11.432], [6.312, 8.743, 9.514], [6.928, 0.268, 17.961], [3.52, 3.579, 18.097], [2.194, 1.478, 16.479], [10.095, 5.356, 23.573], [2.038, 5.362, 23.613], [7.606, 3.614, 21.805], [0.074, 0.692, 15.997], [0.89, 0.107, 23.193], [8.999, 8.952, 19.899], [10.133, 3.606, 21.616], [2.039, 8.856, 23.613], [4.133, 6.659, 17.807], [4.84, 5.368, 23.554], [10.429, 0.176, 19.535], [3.471, 8.861, 22.078], [7.838, 2.158, 18.321], [3.544, 0.098, 15.842], [3.802, 8.753, 19.963], [4.841, 1.868, 23.556], [1.688, 7.735, 17.61], [10.132, 7.108, 21.617], [4.881, 7.113, 21.596], [0.998, 8.798, 19.898], [8.928, 1.635, 19.95], [8.723, 5.364, 22.101], [0.415, 2.318, 14.7], [8.723, 1.864, 22.1], [0.891, 7.109, 23.195], [7.608, 7.116, 21.805], [6.131, 0.116, 23.188], [4.84, 8.866, 23.552], [7.794, 8.748, 18.162], [0.892, 3.608, 23.195], [2.352, 0.108, 21.795], [4.88, 3.611, 21.6], [0.854, 2.333, 19.256], [6.316, 5.345, 19.833], [6.653, 7.008, 17.951], [6.133, 3.615, 23.188], [7.154, 8.896, 16.206], [5.303, 0.969, 15.761], [7.28, 5.366, 23.617], [6.225, 1.939, 19.658], [2.355, 3.611, 21.798], [10.096, 8.864, 23.572], [7.158, 0.312, 15.811], [3.758, 5.378, 19.991], [2.042, 1.858, 23.612], [6.587, 3.761, 17.933], [6.133, 7.116, 23.185], [6.289, 8.859, 19.564], [1.673, 0.2, 18.552], [5.182, 7.048, 19.492], [7.832, 5.384, 18.431], [3.732, 1.732, 19.849], [3.472, 1.861, 22.081], [7.283, 1.867, 23.623], [7.604, 0.118, 21.806], [5.087, 3.63, 19.465], [7.28, 8.867, 23.618], [3.471, 5.363, 22.08], [5.233, 0.128, 19.414], [2.352, 7.111, 21.793], [8.722, 8.867, 22.099], [4.071, 10.136, 17.799], [9.174, 10.448, 14.709], [8.348, 1.928, 16.269], [4.879, 0.114, 21.599], [10.1, 1.858, 23.569], [10.131, 0.104, 21.614], [10.403, 7.183, 19.537], [2.637, 5.398, 18.144], [1.004, 5.429, 19.382], [3.968, 10.224, 13.78], [9.013, 5.52, 20.059], [7.091, 7.409, 11.538], [10.417, 3.858, 19.654], [8.704, 3.462, 14.558], [2.988, 10.108, 11.184], [9.151, 3.768, 18.265], [2.13, 3.431, 10.222], [0.91, 0.186, 11.887], [2.456, 1.942, 18.374], [2.496, 9.085, 18.728], [5.461, 7.334, 16.001], [8.551, 0.076, 12.978], [9.142, 7.116, 17.99], [1.591, 5.003, 16.545], [1.284, 9.652, 15.708], [6.613, 5.894, 14.781]]}, "structure_after_r2SCAN": {"cell_angstrom": [10.5, 10.5, 29.0], "elements": "Si O O O O O Si O O O O O Si Si O Si O O O Si O O O Si O Si Si Si O O Si Si O Si Si Si O O O Si Si O Si O O Si O O O O O Si O Si O O O O Si O Si O Si O O O O O O O O O O O O O O O Hf Hf O O O O O Hf Hf Hf Hf O O O O O O O Hf O Hf Hf O Hf O Hf Hf O O O O O Hf O O O O O O Hf O O O Hf O O Hf Hf O Hf O O Hf O Hf Hf O Hf O O O O O O Hf Hf O O O O Ga Ca Ca O Ca O Ga Ga Ca Ga O O O O", "tags": "110111110011111110000100100001110110001000001000001010101010001011100111111222121221212111212211212222212221112112122112121111122212212211122211111111111111111111", "positions_angstrom": [[0.224, 1.547, 11.784], [3.752, 8.373, 15.698], [5.498, 1.942, 7.946], [4.834, 5.977, 12.818], [6.992, 0.084, 13.722], [3.452, 8.255, 10.066], [2.642, 7.027, 9.549], [1.74, 4.617, 13.972], [8.62, 5.064, 6.847], [3.021, 6.167, 8.153], [9.932, 10.38, 17.66], [1.184, 2.838, 12.213], [6.912, 8.867, 11.035], [5.521, 0.093, 13.02], [3.233, 2.44, 13.758], [6.181, 5.167, 13.425], [5.469, 5.724, 10.324], [2.45, 4.68, 5.944], [6.457, 4.384, 8.176], [3.416, 8.642, 6.408], [3.221, 0.674, 7.586], [8.021, 5.774, 9.534], [1.993, 8.897, 7.204], [6.089, 3.212, 7.124], [10.015, 5.064, 15.327], [8.752, 9.887, 7.469], [2.376, 6.126, 6.638], [6.188, 8.374, 7.959], [5.011, 3.895, 6.121], [3.51, 1.615, 9.989], [2.184, 8.045, 15.975], [4.543, 2.844, 12.9], [9.232, 0.253, 6.169], [7.033, 5.918, 10.831], [1.059, 5.396, 15.279], [0.744, 7.982, 7.73], [3.233, 3.182, 7.939], [9.786, 8.64, 7.641], [1.074, 7.459, 9.247], [7.53, 5.58, 7.963], [8.826, 3.444, 6.748], [0.48, 1.343, 7.787], [0.002, 1.269, 6.227], [3.533, 9.895, 5.377], [2.835, 5.786, 10.689], [3.462, 3.5, 6.34], [7.404, 2.807, 6.277], [4.726, 8.61, 7.341], [8.807, 0.345, 8.788], [3.287, 2.171, 5.433], [5.63, 3.656, 13.76], [3.953, 1.818, 8.488], [0.03, 2.054, 10.205], [2.821, 0.724, 5.98], [1.447, 6.973, 15.04], [9.991, 2.781, 5.82], [5.257, 1.539, 12.3], [9.069, 2.975, 8.29], [4.285, 5.433, 11.392], [6.768, 6.92, 7.541], [9.789, 1.638, 8.847], [0.836, 6.633, 6.8], [1.709, 3.028, 13.789], [7.237, 9.408, 7.295], [5.617, 9.543, 11.771], [9.293, 1.672, 12.524], [4.04, 3.814, 11.644], [3.229, 7.18, 5.727], [1.272, 0.677, 5.466], [7.193, 4.907, 12.108], [8.246, 9.688, 11.389], [6.379, 8.697, 9.515], [7.258, 0.146, 17.949], [3.87, 3.444, 18.09], [2.461, 1.383, 16.469], [10.492, 5.224, 23.574], [2.435, 5.23, 23.613], [8.003, 3.482, 21.805], [0.353, 0.592, 15.977], [1.287, -0.025, 23.194], [9.38, 8.826, 19.881], [10.529, 3.474, 21.616], [2.436, 8.724, 23.613], [4.476, 6.551, 17.802], [5.237, 5.236, 23.555], [10.809, 0.041, 19.545], [3.867, 8.729, 22.079], [8.206, 2.009, 18.349], [3.833, 0.013, 15.86], [4.183, 8.628, 19.95], [5.238, 1.735, 23.557], [2.039, 7.633, 17.578], [10.529, 6.976, 21.617], [5.278, 6.981, 21.596], [1.381, 8.658, 19.896], [9.303, 1.493, 19.956], [9.12, 5.232, 22.101], [0.629, 2.242, 14.686], [9.12, 1.732, 22.101], [1.287, 6.977, 23.196], [8.005, 6.984, 21.806], [6.528, -0.016, 23.188], [5.237, 8.733, 23.553], [8.154, 8.609, 18.164], [1.289, 3.476, 23.196], [2.749, -0.024, 21.795], [5.277, 3.479, 21.6], [1.22, 2.194, 19.3], [6.686, 5.21, 19.837], [7.006, 6.874, 17.946], [6.53, 3.483, 23.188], [7.495, 8.778, 16.204], [5.595, 0.857, 15.744], [7.677, 5.234, 23.618], [6.605, 1.81, 19.682], [2.752, 3.479, 21.798], [10.492, 8.732, 23.573], [7.454, 0.191, 15.815], [4.132, 5.25, 19.974], [2.439, 1.725, 23.613], [6.953, 3.62, 17.931], [6.53, 6.984, 23.185], [6.664, 8.729, 19.562], [2.054, 0.074, 18.567], [5.546, 6.918, 19.49], [8.192, 5.251, 18.45], [4.113, 1.606, 19.832], [3.868, 1.728, 22.081], [7.68, 1.735, 23.623], [8.001, -0.015, 21.807], [5.459, 3.493, 19.46], [7.677, 8.735, 23.619], [3.868, 5.231, 22.081], [5.603, -0.001, 19.418], [2.749, 6.979, 21.794], [9.119, 8.734, 22.099], [4.427, 10.026, 17.788], [9.436, 10.332, 14.673], [8.681, 1.784, 16.27], [5.276, -0.018, 21.6], [10.497, 1.726, 23.569], [10.528, -0.028, 21.614], [10.768, 7.06, 19.54], [3.001, 5.265, 18.138], [1.371, 5.302, 19.362], [4.16, 10.21, 13.759], [9.392, 5.394, 20.056], [7.193, 7.356, 11.531], [10.789, 3.729, 19.659], [8.932, 3.402, 14.648], [3.098, 10.064, 11.289], [9.517, 3.628, 18.279], [2.165, 3.441, 10.227], [1.002, 0.185, 11.872], [2.8, 1.821, 18.384], [2.868, 8.953, 18.72], [5.795, 7.235, 16.019], [8.752, -0.048, 12.962], [9.495, 6.984, 17.994], [1.948, 4.897, 16.53], [1.564, 9.541, 15.684], [6.832, 5.775, 14.696]]}, "run_times": ["melt and quench of 2 cells with the learned potential PET-MAD, 64 runs (162 atoms): 1,924 to 5,153 s each on 4 vCPUs (AMD EPYC, Intel Xeon).", "r²SCAN relaxation, 127 runs (162 atoms): 104 to 951 s each on 16 vCPUs (AMD EPYC, Intel Xeon).", "HSE06 single point, 4 runs (162 atoms): 453 to 1,264 s each on 16 vCPUs (AMD EPYC, Intel Xeon)."]}